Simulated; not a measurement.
{"formula": "BaMg6Zn3", "space_group": "P2_1/m", "property": "electric field gradients and quadrupole couplings", "method": {"name": "r²SCAN", "program": "dft", "known_error": "In our tests on 74 crystals, 83 quadrupole couplings of various elements lay typically 10% from the measured ones, and within 25% four times in five, though small ones can be far off."}, "notes": ["The gradients are for atoms at rest. Vzz is the tensor's principal value of largest size. A coupling is the size of eQVzz/h, for the isotope's tabulated quadrupole moment Q (Stone, IAEA, INDC(NDS)-0833, 2021). A site's number counts its element's sites in the structure's order."], "caution": "Some of these results are doubtful; see the notes after them.", "values": {"sites": {"Ba": {"Vzz_1e21_V_per_m2": 4.84, "asymmetry": 0.88, "isotope": "137Ba", "quadrupole_coupling_size_MHz": 27.6, "highest_NQR_line_MHz": 15.5}, "Mg1": {"Vzz_1e21_V_per_m2": 0.94, "asymmetry": 0.7, "isotope": "25Mg", "quadrupole_coupling_size_MHz": 4.54, "highest_NQR_line_MHz": 1.26}, "Mg2": {"Vzz_1e21_V_per_m2": -0.56, "asymmetry": 0.74, "isotope": "25Mg", "quadrupole_coupling_size_MHz": 2.7, "highest_NQR_line_MHz": 0.744}, "Mg3": {"Vzz_1e21_V_per_m2": 1.18, "asymmetry": 0.42, "isotope": "25Mg", "quadrupole_coupling_size_MHz": 5.66, "highest_NQR_line_MHz": 1.64}, "Mg4": {"Vzz_1e21_V_per_m2": -0.9, "asymmetry": 0.82, "isotope": "25Mg", "quadrupole_coupling_size_MHz": 4.33, "highest_NQR_line_MHz": 1.18}, "Mg5": {"Vzz_1e21_V_per_m2": -1.12, "asymmetry": 0.33, "isotope": "25Mg", "quadrupole_coupling_size_MHz": 5.41, "highest_NQR_line_MHz": 1.59}, "Mg6": {"Vzz_1e21_V_per_m2": 0.67, "asymmetry": 0.72, "isotope": "25Mg", "quadrupole_coupling_size_MHz": 3.22, "highest_NQR_line_MHz": 0.891}, "Zn1": {"Vzz_1e21_V_per_m2": 6.63, "asymmetry": 0.27, "Vzz_axis": "at 84° to its shortest bond (to Zn)", "isotope": "67Zn", "quadrupole_coupling_size_MHz": 19.6, "highest_NQR_line_MHz": 5.78}, "Zn2": {"Vzz_1e21_V_per_m2": 1.91, "asymmetry": 0.26, "Vzz_axis": "at 76° to its shortest bond (to Mg)", "isotope": "67Zn", "quadrupole_coupling_size_MHz": 5.62, "highest_NQR_line_MHz": 1.66}, "Zn3": {"Vzz_1e21_V_per_m2": -1.22, "asymmetry": 0.63, "Vzz_axis": "along b", "isotope": "67Zn", "quadrupole_coupling_size_MHz": 3.59, "highest_NQR_line_MHz": 1.01}}}, "structure": {"cell": {"a": 8.423, "b": 4.616, "c": 12.085, "beta": 99.87}, "sites": [["Ba", "2e", 0.0608, 0.25, 0.2357], ["Mg", "2e", 0.1083, 0.25, 0.5664], ["Mg", "2e", 0.3349, 0.25, 0.864], ["Mg", "2e", 0.4, 0.25, 0.4678], ["Mg", "2e", 0.5914, 0.25, 0.7187], ["Mg", "2e", 0.6589, 0.25, 0.3211], ["Mg", "2e", 0.7236, 0.25, 0.9772], ["Zn", "2e", 0.0663, 0.25, 0.9687], ["Zn", "2e", 0.441, 0.25, 0.1214], ["Zn", "2e", 0.7809, 0.25, 0.5486]], "relaxed_in": "r²SCAN", "starting_structure": "a calculated one from the Alexandria database"}, "ground_state": {"method": "r²SCAN", "program": "dft", "energy_above_hull_meV_per_atom": 51, "magnetic_order": "none"}, "notes_on_the_results": {"notes": ["At Zn3, a coarser mesh of k-points changes the gradient by 12%.", "At Ba, Mg1, Mg2, Mg3, Mg4, Mg5 and Mg6, a coarser mesh of k-points may change the gradient by up to a quarter, or by 0.04 × 10²¹ V/m² where it is small.", "Where the asymmetry is near 1, Vzz's sign and axis say little."]}, "run_times": {"this_property": ["r²SCAN single point with electric field gradients, 2 runs (20 atoms): 39 s (192 k-points) and 42 s (392 k-points) on 16 vCPUs (AMD EPYC)."]}}